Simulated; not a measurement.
{"formula": "CdIn2I2Br2", "space_group": "C2/m", "property": "effective masses", "method": {"name": "r²SCAN+rVV10 without spin–orbit coupling or phonons, as the bare bands' conductivity masses, averaged over each edge's carriers at 300 K", "program": "The DFT code and BoltzTraP2 26.3.1", "known_error": "In our tests against HSE06 with spin–orbit coupling, r²SCAN's mean masses were 8% off for the electrons of 12 semiconductors and 13% off for the holes of nine, which were mostly too light."}, "notes": ["A carrier's mass is the harmonic mean over directions.", "The distance to the next band is the least at one k-point, among the states within 0.1 eV of the edge.", "Spin–orbit coupling on its heavy atoms can change the masses markedly.", "Coordinates of k are in the reciprocal axes of the conventional cell.", "The remaining notes are on the crystal's structure and ground state.", "The gap of a halide in r²SCAN+rVV10 is typically 25 to 35% too narrow, by our tests."], "values": {"electron_mass_mₑ": 0.58, "electron_masses_by_direction_mₑ": {"along b": 0.41, "at 14° from a": 0.57, "at 14° from the normal to the ab plane": 1.0}, "electron_mass_within_layers_mₑ": 0.58, "electron_density_of_states_mass_mₑ": 1.3, "effective_density_of_conduction_states_at_300_K_per_cm3": 3.7e+19, "conduction_bottom_at": "near k = (0, 0.31, 0)", "distance_to_the_next_conduction_band_eV": 1.02, "hole_mass_mₑ": 1.1, "hole_masses_by_direction_mₑ": {"at 11° from the normal to the bc plane": 0.85, "along b": 1.1, "at 11° from c": 1.4}, "hole_mass_within_layers_mₑ": 1.1, "hole_density_of_states_mass_mₑ": 1.7, "effective_density_of_valence_states_at_300_K_per_cm3": 5.3e+19, "valence_top_at": "near k = (0.8, 0, −0.07)", "distance_to_the_next_valence_band_eV": 0.15}, "structure": {"cell": {"a": 15.283, "b": 4.302, "c": 8.701, "beta": 120.97}, "sites": [["Cd", "2a", 0, 0, 0], ["In", "4i", 0.13, 0, 0.5561], ["I", "4i", 0.4496, 0, 0.1816], ["Br", "4i", 0.202, 0, 0.2826]], "relaxed_in": "r²SCAN+rVV10", "starting_structure": "a calculated one from the Alexandria database"}, "ground_state": {"method": "r²SCAN+rVV10", "program": "dft", "energy_above_hull_meV_per_atom": 46, "magnetic_order": "none"}, "run_times": {"this_property": ["r²SCAN+rVV10 single point with band energies, 3 runs (7 atoms, 48 k-points): from 11 s (bands at 2 k-points) to 26 s (bands at 64 k-points) on 4 vCPUs (Intel Xeon), summing to 62 s.", "r²SCAN+rVV10 single point with band energies, 4 runs (7 atoms, 48 k-points): from 5 s (bands at 263 k-points) to 20 s (bands at 320 k-points) on 16 vCPUs, summing to 40 s.", "BoltzTraP2, band interpolation and Boltzmann transport (7 atoms, 3 bands, 645 irreducible k-points): 22 s on 4 vCPUs (AMD EPYC).", "Together these used 16 vCPU-minutes."]}}